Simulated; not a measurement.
{"material": "amorphous B₀.₇Si₀.₃O₁.₆₅ on GaN", "family": "amorphous insulators on GaN and silicon carbide", "design": {"channel": "GaN", "host": "B", "guest": "Si", "share": 0.3, "nitrogen": 0}, "what": "one cell of amorphous B₀.₇Si₀.₃O₁.₆₅", "formula": "B32O76Si14", "method": "Quenched from the melt with the learned potential PET-MAD, which also gave the vibrations, and relaxed with its cell in r²SCAN (our DFT code). The gap with vibrations is from one snapshot, so its difference from the gap at rest is noisy. A gap is at Γ. It passes over one filled level for every 20 anions, and up to as many empty ones that are spread over fewer than ten atoms. The optical permittivity is from r²SCAN in VASP.", "check_against_measurements": {"summary": "Barriers for holes were compared with 18 photoemission values from three groups, mostly of simple oxides on GaN. A change of insulator within one group's values was 0.63 eV off, against 1.03 eV for predicting no change, but among the metal oxides alone it was hardly better than predicting no change. Barriers for electrons failed the same check (1.6 eV off, no better than no change), and oxynitrides, the interface's own dipole and the other properties are unchecked.", "properties": {"barrier for holes": {"bar": "missed, with an error in a change of 0.63 eV, where 0.5 was allowed and predicting no change gives 1.03", "least_change_taken_as_resolved": "0.65 eV"}}, "failed": {"barrier for electrons": "an error in a change of 1.63 eV, against a bar of 0.50 and 1.60 for predicting no change"}}, "known_limit": "Against 12 measured cases on GaN and SiC, ten of this method's conduction edges were within about 0.8 eV, as often high as low. MgO's was about 3 eV too low, and that of an oxide of Al and Ti 1.5 eV too high. So a change in the barrier for electrons between insulators was no better than predicting none.", "caveats": ["By our own rule, a cell is partly crystallised if its cations' strongest Bragg peak is over half a perfect crystal's. Glassy ones have 0.15 to 0.4 of it, and some lie between.", "The hybrid's gaps of these glasses can miss those of real films by about 2 eV either way. Silica's is 9.9 eV against a measured 8.9 (Afanas'ev and Stesmans, 2000), and MgO's barriers on GaN are 2.3 eV for holes and 0.1 for electrons, against a measured 1.2 and 2.8 (Supardan and colleagues, 2019)."], "quench_ps": 13.8, "partly_crystallised": false, "density_g_cm3": 1.96, "optical_permittivity_zz": 2.097, "gap_ev": {"r2scan": 6.621, "hse06": 7.752, "dielectric_dependent_pbe0": 10.852, "dielectric_dependent_pbe0_with_vibrations": 10.258}, "cations": {"B": {"anions_around": 3.0, "median_bond_angstrom": 1.367}, "Si": {"anions_around": 4.0, "median_bond_angstrom": 1.618}}, "largest_force_left_ev_angstrom": 0.033, "structure_from_learned_potential": {"lattice_angstrom": [[11.824, 0.0, 0.0], [0.0, 11.824, 0.0], [0.0, 0.0, 11.824]], "sites_fractional": [["B", 0.2334, 0.0794, 0.1376], ["B", 0.5166, 0.5563, 0.1464], ["O", 0.0344, 0.0955, 0.7157], ["B", 0.0289, 0.1258, 0.4147], ["O", 0.0524, 0.6021, 0.903], ["O", 0.4184, 0.9313, 0.8352], ["O", 0.8774, 0.6539, 0.7704], ["Si", 0.9892, 0.7005, 0.8334], ["Si", 0.1297, 0.0122, 0.6616], ["O", 0.3352, 0.3623, 0.205], ["B", 0.4274, 0.661, 0.9921], ["O", 0.6421, 0.9762, 0.9762], ["B", 0.7891, 0.2122, 0.6835], ["O", 0.3899, 0.4692, 0.6113], ["O", 0.2251, 0.9758, 0.0863], ["O", 0.8938, 0.173, 0.1066], ["B", 0.8082, 0.4051, 0.3021], ["Si", 0.6748, 0.4048, 0.779], ["O", 0.0706, 0.0229, 0.3801], ["Si", 0.727, 0.5906, 0.2121], ["O", 0.8347, 0.6149, 0.5485], ["O", 0.2181, 0.9628, 0.7511], ["O", 0.3125, 0.2017, 0.4594], ["O", 0.2176, 0.7868, 0.4697], ["O", 0.6931, 0.4242, 0.9137], ["Si", 0.4199, 0.3678, 0.6983], ["O", 0.3119, 0.091, 0.2213], ["O", 0.2614, 0.5676, 0.251], ["B", 0.6007, 0.0647, 0.9125], ["O", 0.1984, 0.4492, 0.9674], ["O", 0.1892, 0.6436, 0.0771], ["B", 0.9264, 0.5005, 0.1607], ["B", 0.0265, 0.9643, 0.2917], ["O", 0.5104, 0.0515, 0.329], ["O", 0.8485, 0.5863, 0.145], ["B", 0.745, 0.3592, 0.9935], ["O", 0.2669, 0.5904, 0.517], ["O", 0.3222, 0.757, 0.7486], ["B", 0.912, 0.0606, 0.1305], ["B", 0.9315, 0.0642, 0.7597], ["O", 0.5837, 0.17, 0.9577], ["O", 0.694, 0.7324, 0.6686], ["O", 0.7442, 0.291, 0.7525], ["B", 0.3147, 0.8314, 0.4186], ["O", 0.2091, 0.0814, 0.5762], ["B", 0.5865, 0.7635, 0.6946], ["O", 0.5434, 0.3869, 0.7504], ["Si", 0.3981, 0.9971, 0.2746], ["O", 0.6261, 0.5764, 0.1195], ["O", 0.2149, 0.2308, 0.9214], ["O", 0.0604, 0.9089, 0.6045], ["O", 0.2291, 0.852, 0.9344], ["O", 0.7894, 0.3144, 0.3679], ["B", 0.4019, 0.3136, 0.1241], ["O", 0.065, 0.9686, 0.9657], ["B", 0.3946, 0.8105, 0.1319], ["O", 0.5755, 0.0447, 0.8022], ["O", 0.4849, 0.5186, 0.2504], ["O", 0.3286, 0.9337, 0.3744], ["B", 0.0447, 0.7985, 0.6325], ["B", 0.9819, 0.9131, 0.9047], ["B", 0.5694, 0.1215, 0.3997], ["O", 0.6681, 0.8788, 0.1782], ["B", 0.3402, 0.4998, 0.5135], ["O", 0.9107, 0.6969, 0.3809], ["Si", 0.2952, 0.8736, 0.8162], ["B", 0.411, 0.2121, 0.5206], ["O", 0.9976, 0.7285, 0.5563], ["O", 0.0712, 0.7589, 0.7389], ["O", 0.5093, 0.6813, 0.7215], ["O", 0.1672, 0.1681, 0.1057], ["O", 0.4913, 0.2474, 0.1565], ["O", 0.7204, 0.5107, 0.7071], ["O", 0.4077, 0.6348, 0.8829], ["O", 0.8356, 0.12, 0.7355], ["O", 0.3152, 0.7499, 0.1909], ["O", 0.857, 0.3335, 0.9849], ["O", 0.0296, 0.2475, 0.9789], ["O", 0.1077, 0.2021, 0.4525], ["O", 0.7824, 0.224, 0.5701], ["O", 0.022, 0.8482, 0.3017], ["B", 0.5168, 0.9484, 0.7763], ["O", 0.905, 0.4144, 0.2366], ["Si", 0.1146, 0.5472, 0.0116], ["Si", 0.7009, 0.9856, 0.1], ["Si", 0.793, 0.1986, 0.4373], ["O", 0.9962, 0.026, 0.1993], ["O", 0.8266, 0.862, 0.2993], ["Si", 0.6039, 0.211, 0.0883], ["Si", 0.2822, 0.3505, 0.9237], ["O", 0.359, 0.444, 0.4144], ["O", 0.8374, 0.984, 0.0864], ["O", 0.0243, 0.4963, 0.101], ["O", 0.56, 0.8764, 0.6971], ["O", 0.9615, 0.8011, 0.9231], ["O", 0.6861, 0.1208, 0.3973], ["O", 0.5157, 0.1893, 0.4769], ["O", 0.7283, 0.4882, 0.302], ["O", 0.9144, 0.14, 0.413], ["B", 0.412, 0.6918, 0.7824], ["B", 0.1351, 0.2107, 0.0029], ["O", 0.4337, 0.5724, 0.0668], ["O", 0.6605, 0.1052, 0.1536], ["Si", 0.7822, 0.6269, 0.6754], ["O", 0.4074, 0.2502, 0.6301], ["B", 0.2891, 0.6936, 0.4782], ["O", 0.4386, 0.7697, 0.0316], ["B", 0.2561, 0.6515, 0.1706], ["B", 0.9214, 0.7998, 0.3284], ["B", 0.1703, 0.931, 0.9956], ["B", 0.2095, 0.1626, 0.4948], ["O", 0.3289, 0.3745, 0.7992], ["O", 0.3892, 0.7391, 0.4318], ["O", 0.6846, 0.321, 0.0851], ["O", 0.9194, 0.9704, 0.8273], ["O", 0.3862, 0.3321, 0.0116], ["B", 0.9141, 0.6802, 0.4957], ["Si", 0.3575, 0.4738, 0.2808], ["O", 0.7021, 0.7084, 0.2744], ["B", 0.9259, 0.2504, 0.0281], ["B", 0.7312, 0.817, 0.2519], ["O", 0.4348, 0.9094, 0.1753]]}, "structure_after_r2scan": {"lattice_angstrom": [[11.557, 0.247, -0.056], [0.247, 12.122, 0.041], [-0.056, 0.041, 11.831]], "sites_fractional": [["B", 0.2296, 0.0721, 0.1199], ["B", 0.5152, 0.553, 0.168], ["O", 0.0783, 0.0779, 0.7629], ["B", 0.0036, 0.1034, 0.4103], ["O", 0.0625, 0.6352, 0.9046], ["O", 0.4301, 0.8945, 0.8409], ["O", 0.8799, 0.6442, 0.773], ["Si", 0.9855, 0.7134, 0.8208], ["Si", 0.1442, 0.0086, 0.6639], ["O", 0.3334, 0.3601, 0.2295], ["B", 0.4324, 0.664, 0.0138], ["O", 0.6377, 0.9672, 0.993], ["B", 0.8158, 0.2194, 0.6597], ["O", 0.3831, 0.4886, 0.6272], ["O", 0.2308, 0.9734, 0.0629], ["O", 0.9036, 0.1558, 0.0821], ["B", 0.822, 0.4015, 0.2899], ["Si", 0.69, 0.3908, 0.7598], ["O", 0.0527, 0.0016, 0.3835], ["Si", 0.7362, 0.5928, 0.2231], ["O", 0.8724, 0.6029, 0.5492], ["O", 0.2545, 0.9348, 0.7076], ["O", 0.2777, 0.219, 0.4561], ["O", 0.2007, 0.7992, 0.4855], ["O", 0.6792, 0.405, 0.8961], ["Si", 0.4259, 0.376, 0.6934], ["O", 0.2909, 0.0788, 0.2185], ["O", 0.2574, 0.5678, 0.2618], ["B", 0.5893, 0.0503, 0.9257], ["O", 0.211, 0.4739, 0.954], ["O", 0.1878, 0.6493, 0.0874], ["B", 0.9311, 0.5008, 0.1469], ["B", 0.0316, 0.9523, 0.2837], ["O", 0.489, 0.0589, 0.3382], ["O", 0.8529, 0.5901, 0.1455], ["B", 0.7317, 0.3448, 0.9819], ["O", 0.2581, 0.6053, 0.5219], ["O", 0.3277, 0.7287, 0.7595], ["B", 0.9235, 0.0502, 0.1208], ["B", 0.9582, 0.0796, 0.7626], ["O", 0.5638, 0.1541, 0.9663], ["O", 0.7017, 0.7093, 0.6462], ["O", 0.7732, 0.2809, 0.7464], ["B", 0.3003, 0.8448, 0.4398], ["O", 0.1985, 0.0887, 0.5733], ["B", 0.6038, 0.748, 0.6979], ["O", 0.5644, 0.3718, 0.7052], ["Si", 0.3817, 0.9959, 0.2864], ["O", 0.626, 0.5738, 0.1405], ["O", 0.2228, 0.2588, 0.9109], ["O", 0.0448, 0.9314, 0.6158], ["O", 0.2136, 0.8551, 0.9083], ["O", 0.8015, 0.3048, 0.3402], ["B", 0.3977, 0.3141, 0.1441], ["O", 0.0493, 0.9608, 0.9698], ["B", 0.3856, 0.8077, 0.1536], ["O", 0.5679, 0.0268, 0.8153], ["O", 0.4849, 0.5084, 0.2688], ["O", 0.311, 0.9422, 0.3899], ["B", 0.0186, 0.8235, 0.6251], ["B", 0.9625, 0.9295, 0.8975], ["B", 0.5429, 0.1393, 0.3972], ["O", 0.6731, 0.8833, 0.1988], ["B", 0.3328, 0.514, 0.5267], ["O", 0.9441, 0.6891, 0.3809], ["Si", 0.3036, 0.8533, 0.8051], ["B", 0.3794, 0.2337, 0.5146], ["O", 0.9417, 0.786, 0.5487], ["O", 0.0599, 0.7591, 0.7149], ["O", 0.5271, 0.6736, 0.7341], ["O", 0.1742, 0.1642, 0.0779], ["O", 0.4851, 0.2378, 0.1693], ["O", 0.7455, 0.4946, 0.6973], ["O", 0.438, 0.636, 0.9042], ["O", 0.8996, 0.1395, 0.6814], ["O", 0.3061, 0.749, 0.2112], ["O", 0.8476, 0.3211, 0.9786], ["O", 0.0293, 0.2461, 0.9554], ["O", 0.0749, 0.1853, 0.4421], ["O", 0.7767, 0.2417, 0.5528], ["O", 0.0373, 0.8377, 0.2816], ["B", 0.5293, 0.9248, 0.7885], ["O", 0.9113, 0.4093, 0.2131], ["Si", 0.1206, 0.5637, 0.0071], ["Si", 0.7039, 0.9819, 0.1134], ["Si", 0.7795, 0.2026, 0.4226], ["O", 0.0129, 0.0219, 0.1925], ["O", 0.8407, 0.8528, 0.3121], ["Si", 0.595, 0.2027, 0.0914], ["Si", 0.296, 0.368, 0.9285], ["O", 0.3505, 0.4504, 0.4331], ["O", 0.8427, 0.9742, 0.0949], ["O", 0.0271, 0.5, 0.0817], ["O", 0.5903, 0.8599, 0.7145], ["O", 0.935, 0.8224, 0.8864], ["O", 0.6604, 0.1449, 0.3902], ["O", 0.4854, 0.2105, 0.4686], ["O", 0.7515, 0.4921, 0.3129], ["O", 0.8866, 0.1147, 0.4035], ["B", 0.4303, 0.6804, 0.7985], ["B", 0.1413, 0.2192, 0.9814], ["O", 0.4292, 0.5787, 0.0911], ["O", 0.6655, 0.1038, 0.1582], ["Si", 0.7991, 0.6112, 0.6671], ["O", 0.3759, 0.2746, 0.6225], ["B", 0.2792, 0.7088, 0.496], ["O", 0.4296, 0.7703, 0.052], ["B", 0.2518, 0.6529, 0.1846], ["B", 0.9432, 0.7908, 0.3273], ["B", 0.1637, 0.9302, 0.9803], ["B", 0.1829, 0.165, 0.4895], ["O", 0.37, 0.3844, 0.8167], ["O", 0.3815, 0.7571, 0.4604], ["O", 0.668, 0.3116, 0.0724], ["O", 0.9032, 0.0113, 0.8355], ["O", 0.3831, 0.3448, 0.0342], ["B", 0.9198, 0.6892, 0.4946], ["Si", 0.3531, 0.4725, 0.298], ["O", 0.7123, 0.709, 0.2838], ["B", 0.9266, 0.2391, 0.0101], ["B", 0.7414, 0.8155, 0.2657], ["O", 0.4268, 0.9014, 0.1991]]}, "run_times": ["r²SCAN and HSE06 on the channel's crystal in our DFT code (4 atoms): 11 s on 16 vCPUs (Intel Xeon).", "melt, quench and vibrations of the glass with PET-MAD, 6 runs (122 atoms): 3,796 to 4,009 s each on 4 vCPUs (AMD EPYC).", "r²SCAN relaxation of the glass in our DFT code, 6 runs (122 atoms): 417 to 1,192 s each on 16 vCPUs (AMD EPYC, Intel Xeon).", "levels of the glass in our DFT code, once with HSE06 and twice with dielectric-dependent PBE0, 6 runs (122 atoms): 204 to 392 s each on 16 vCPUs (AMD EPYC).", "melt and quench of the insulator on the channel with PET-MAD, 10 runs (307 atoms): 1,532 to 2,630 s each on 16 vCPUs (AMD EPYC).", "r²SCAN relaxation of the stack in our DFT code, 10 runs (397 atoms): 406 to 893 s each on 16 vCPUs (AMD EPYC, Intel Xeon)."]}